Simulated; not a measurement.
{"formula": "ZnMn4Se8", "space_group": "F-43m", "property": "relaxed structure and formation energy", "method": {"name": "r²SCAN", "program": "dft", "known_error": "On magnetic metals in our tests, it missed measured formation enthalpies by 0.08 eV per atom and volumes by 2% on average. Its competing phases and elements may have used any of our builds. Put on one zero, their energies agreed within 0.13 meV per atom in nine of ten, but about one magnetic run in fifty ended in another state."}, "notes": ["A learned potential took the relaxation's first steps, and DFT finished it. No distortion of lower symmetry was looked for, except any that an order of spins or orbitals brings, so the crystal may be unstable against one.", "The hull is built from a list of measured and predicted phases of these elements, in the same method. Most of those were relaxed by a learned potential and then loosely by DFT, which in a few left the potential's cell as it was.", "In our tests the cohesive energies of 22 transition metals missed by 0.4 eV per atom on average, and a compound carries its elements' errors in proportion.", "The states at the Fermi level are averaged over about 0.1 eV.", "A label such as Se1 counts that element's sites, in the structure's order.", "The formation energy is relative to hcp Zn, antiferromagnetic δ-Mn (lower in r²SCAN than its usual form) and trigonal Se.", "Our list of phases has no other structure of this formula, so none was compared.", "Without a U, r²SCAN can turn an insulating sulfide or selenide with moments into a metal, as r²SCAN did GaV₄S₈ in our tests, though most such metals had no gap in HSE06 either.", "r²SCAN can give a metal moments that are too large, or that the real one lacks, and can choose the wrong order."], "caution": "Some of these results are doubtful; see the notes after them.", "values": {"formation_energy_eV_per_atom": -0.72, "energy_above_hull_meV_per_atom": 22, "cohesive_energy_eV_per_atom": 3.38, "band_gap_eV": 0.0, "states_at_fermi_level_per_eV_per_atom": 0.34, "unenhanced_sommerfeld_coefficient_mJ_per_K2_per_mol_of_atoms": 0.8, "density_g_per_cm3": 5.35, "volume_Å3_per_atom": 21.87, "magnetic_order": "ferromagnetic", "kind_of_order_is_decided_in_this_method": true, "net_moment_μB_per_formula_unit": 14.0, "dimensions_of_bonding": 3, "is_polar": false, "nearest_neighbours_Å": {"Zn–Se": 2.43, "Mn–Se": 2.5}, "neighbours": {"Zn": "4 Se at 2.43 Å [ZnSe₄ tetrahedron]", "Mn": "6 Se (3 at 2.50 and 3 at 2.58 Å) [MnSe₆ octahedron, angles 83 to 93°]", "Se1": "1 Zn at 2.43 Å and 3 Mn at 2.58 Å", "Se2": "3 Mn at 2.50 Å"}, "shortest_distances_of_other_pairs_Å": {"Mn–Mn": 3.52}, "lowest_mixture_of_other_formulas": [{"formula": "MnSe2", "space_group": "P-3m1", "share_of_atoms": 0.692, "formation_energy_eV_per_atom": -0.675, "structure_is_by_analogy": true}, {"formula": "MnSe", "space_group": "F-43m", "share_of_atoms": 0.154, "formation_energy_eV_per_atom": -0.94, "structure_is_from": "the Materials Project"}, {"formula": "ZnSe", "space_group": "F-43m", "share_of_atoms": 0.154, "formation_energy_eV_per_atom": -0.851, "structure_is_from": "the Materials Project"}], "energy_above_that_mixture_meV_per_atom": 22}, "structure": {"cell": {"a": 10.438}, "sites": [["Zn", "4a", 0, 0, 0], ["Mn", "16e", 0.3809, 0.3809, 0.3809], ["Se", "16e", 0.1344, 0.1344, 0.1344], ["Se", "16e", 0.6201, 0.6201, 0.6201]], "relaxed_in": "r²SCAN", "before_relaxation": {"source": "a guess, made by putting other elements into a known structure and scaling its cell", "space_group": "F-43m", "cell": {"a": 10.4}, "sites": [["Zn", "4a", 0, 0, 0], ["Mn", "16e", 0.3834, 0.3834, 0.3834], ["Se", "16e", 0.1362, 0.1362, 0.1362], ["Se", "16e", 0.6227, 0.6227, 0.6227]]}}, "notes_on_the_results": {"notes": ["Through its 4 Se, Zn shares corners with 12 Mn. Through its 6 Se, Mn shares edges with 6 Mn, and corners with 3 Zn.", "The MnSe₂ in the mixture lies 46 meV per atom below a measured form, which is in space group Pa-3 (COD 1010097).", "The MnSe in the mixture lies 40 meV per atom below its usual form, which is in space group Fm-3m (COD 1541251).", "The Mn ions lie on a symmetry axis and, by a rough count from the net moment, may have their d level partly filled, and no run started from a Jahn–Teller distortion that alternates from ion to ion. So r²SCAN could have missed a gap that needs such a distortion, or an order of the orbitals or charges."]}, "run_times": {"relaxation_and_ground_state": ["The learned potential PET-OMat, first guess at the structure, which DFT may not use (13 atoms): 13 s on 4 vCPUs (AMD EPYC).", "r²SCAN single point, 3 runs (13 atoms, spin-polarised): from 9 s (4×4×4 k-mesh) to 40 s (7×7×7 k-mesh) on 4 vCPUs, summing to 70 s.", "r²SCAN single point, 6 runs (spin-polarised): from 14 s (26 atoms, 108 k-points, light settings) to 34 s (26 atoms, 196 k-points) on 16 vCPUs (AMD EPYC), summing to 2.1 min.", "r²SCAN relaxation, 3 runs (spin-polarised): from 13 s (13 atoms, 5×5×5 k-mesh, 6 steps) to 42 s (26 atoms, 64 k-points, 5 steps) on 16 vCPUs (AMD EPYC), summing to 89 s.", "r²SCAN single point with band energies (13 atoms, 7×7×7 k-mesh, bands at 47 k-points, spin-polarised): 23 s on 16 vCPUs (AMD EPYC).", "r²SCAN single point with band energies (13 atoms, 7×7×7 k-mesh, bands at 2 k-points, spin-polarised): 42 s on 4 vCPUs (Intel Xeon).", "Together these used 73 vCPU-minutes."]}}